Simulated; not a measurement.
{"formula": "Sc2Rh5Si", "space_group": "Pbam", "property": "electric field gradients and quadrupole couplings", "method": {"name": "r²SCAN", "program": "dft", "known_error": "In our tests on 74 crystals, 83 quadrupole couplings of various elements lay typically 10% from the measured ones, and within 25% four times in five, though small ones can be far off."}, "notes": ["The gradients are for atoms at rest. Vzz is the tensor's principal value of largest size. A coupling is the size of eQVzz/h, for the isotope's tabulated quadrupole moment Q (Stone, IAEA, INDC(NDS)-0833, 2021). A site's number counts its element's sites in the structure's order."], "caution": "Some of these results are doubtful; see the notes after them.", "structure": {"cell": {"a": 5.423, "b": 10.603, "c": 4.032}, "sites": [["Sc", "4g", 0.1678, 0.1403, 0], ["Rh", "2b", 0, 0, 0.5], ["Rh", "4g", 0.1734, 0.3969, 0], ["Rh", "4h", 0.0808, 0.7384, 0.5], ["Si", "2d", 0, 0.5, 0.5]], "relaxed_in": "r²SCAN", "starting_structure": "a calculated one from the Alexandria database"}, "values": {"sites": {"Sc": {"Vzz_1e21_V_per_m2": -0.4, "asymmetry": 0.41, "Vzz_axis": "towards a neighbouring Rh", "isotope": "45Sc", "quadrupole_coupling_size_MHz": 2.12, "highest_NQR_line_MHz": 0.446}, "Rh1": {"Vzz_1e21_V_per_m2": -6.16, "asymmetry": 0.2}, "Rh2": {"Vzz_1e21_V_per_m2": -4.55, "asymmetry": 0.56}, "Rh3": {"Vzz_1e21_V_per_m2": -7.26, "asymmetry": 0.12}, "Si": {"Vzz_1e21_V_per_m2": 2.3, "asymmetry": 0.81}}}, "ground_state": {"method": "r²SCAN", "program": "dft", "energy_above_hull_meV_per_atom": 0, "magnetic_order": "none"}, "notes_on_the_results": {"notes": ["At Rh1, Rh2, Rh3 and Si, a coarser mesh of k-points may change the gradient by up to a quarter, or by 0.04 × 10²¹ V/m² where it is small.", "Where the asymmetry is near 1, Vzz's sign and axis say little."]}, "run_times": {"this_property": ["r²SCAN single point with electric field gradients, 2 runs (16 atoms): 16 s (378 k-points) and 26 s (800 k-points) on 16 vCPUs (AMD EPYC)."]}}